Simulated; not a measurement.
{"material": "amorphous Sb₂₂Si₁₁Te₅₈.₃S₈.₇", "family": "chalcogenide glasses", "design": {"Ge": 0, "As": 0, "Sb": 22, "Si": 11, "Ga": 0, "chalcogens": {"Te": 87, "S": 13}}, "nominal_atomic_percent": {"Sb": 22, "Si": 11, "Te": 58.29, "S": 8.71}, "method": "One small cell of this glass, which a learned potential quenched from the melt. r²SCAN-D3 in the DFT code relaxed the atoms without spin, in a cell whose volume the potential had set, and HSE06 was run on the result. A gap lies between a cell's highest filled and lowest empty levels at Γ. The gap without tail states leaves about four orbitals per hundred atoms out of each band. The formation energy is from the elements' crystals, with no correction. The quench is many orders of magnitude faster than any real melt's, and the glass has no hydrogen or pores, so a deposited film may be denser or lighter. This composition may crystallise or unmix when it is really melted. In tests r²SCAN-D3 lowered the potential's resting cells by 20 to 75 meV/atom, so the potential's structures are approximate. No glass with Sb and without Ge was compared with measurements. In such selenides this potential has given Sb four Se at 2.72 Å, where measured Ge–Ga–Sb–Se glasses have three at 2.58 Å, so this network may be its artefact.", "check_against_measurements": "None of these values has been checked against measurements.", "atoms_in_the_cell": {"S": 7, "Sb": 18, "Si": 9, "Te": 47}, "shows_crystalline_order": false, "formation_energy_ev_per_atom": -0.058, "r2scan_gap_ev": 0.877, "r2scan_gap_without_tail_states_ev": 1.186, "hse06_gap_ev": 1.175, "hse06_gap_without_tail_states_ev": 1.519, "relaxation": {"converged": true, "steps": 27, "energy_change_ev": -3.168, "largest_force_left_ev_per_angstrom": 0.053}, "structure_from_the_learned_potential": {"cubic_cell_side_angstrom": 14.109, "positions_angstrom": {"S": [[3.775, 4.556, 7.241], [4.35, 9.452, 10.793], [6.0, 3.676, 0.321], [2.493, 6.94, 9.97], [5.106, 10.797, 0.092], [0.676, 4.223, 8.689], [5.473, 1.255, 6.213]], "Sb": [[8.683, 11.449, 8.199], [3.275, 6.875, 4.948], [7.545, 6.126, 3.052], [4.068, 10.74, 6.007], [0.817, 0.273, 12.328], [8.612, 13.45, 2.006], [5.907, 5.29, 12.491], [5.047, 1.14, 3.714], [10.405, 10.263, 4.613], [5.558, 3.63, 8.713], [0.879, 8.174, 0.942], [1.514, 0.728, 1.027], [5.297, 8.702, 1.523], [1.249, 4.429, 12.721], [12.166, 9.37, 8.032], [12.634, 4.671, 2.193], [9.814, 11.512, 12.406], [10.862, 8.204, 0.804]], "Si": [[7.694, 2.621, 13.696], [10.831, 2.056, 8.754], [4.345, 12.259, 1.415], [2.155, 3.215, 7.5], [13.134, 4.501, 7.342], [4.014, 0.006, 7.086], [3.619, 8.494, 8.999], [13.15, 2.576, 6.006], [2.856, 8.182, 11.69]], "Te": [[8.599, 1.617, 7.623], [1.953, 9.748, 7.599], [12.866, 9.829, 1.923], [6.765, 6.183, 9.255], [13.038, 12.49, 13.3], [13.353, 6.697, 6.128], [7.643, 2.271, 3.445], [8.99, 10.745, 0.95], [7.601, 0.08, 13.552], [7.691, 10.131, 11.026], [2.63, 1.133, 8.882], [10.703, 6.549, 3.243], [0.994, 9.627, 12.549], [4.607, 5.523, 2.922], [12.711, 0.73, 7.67], [9.221, 12.621, 5.575], [9.33, 7.882, 10.76], [0.64, 6.152, 3.722], [2.805, 9.299, 3.477], [11.462, 2.237, 4.173], [3.502, 6.782, 13.689], [1.43, 2.526, 5.155], [1.887, 11.892, 1.905], [7.642, 4.352, 5.346], [11.308, 11.837, 9.229], [10.567, 0.984, 11.038], [9.81, 3.455, 0.764], [12.964, 10.762, 5.733], [11.559, 0.156, 0.79], [4.252, 0.462, 0.355], [9.589, 8.739, 6.93], [7.496, 7.419, 0.036], [11.077, 4.584, 8.798], [8.155, 3.558, 11.316], [2.469, 13.038, 5.422], [7.095, 8.801, 3.889], [10.317, 5.015, 12.605], [5.955, 12.479, 3.422], [13.248, 2.477, 12.132], [5.537, 7.952, 7.432], [7.998, 14.057, 9.794], [11.511, 9.205, 11.971], [13.154, 6.235, 13.828], [1.836, 3.629, 1.22], [12.675, 13.934, 3.314], [4.101, 3.408, 11.149], [5.252, 12.259, 8.245]]}}, "structure_relaxed_by_dft": {"cubic_cell_side_angstrom": 14.109, "positions_angstrom": {"S": [[3.633, 4.524, 7.439], [4.425, 9.321, 10.886], [6.156, 3.877, 0.451], [2.338, 6.962, 10.151], [5.028, 10.716, 0.31], [0.458, 3.982, 8.614], [5.302, 1.389, 6.308]], "Sb": [[8.55, 11.44, 8.189], [3.126, 6.639, 5.025], [7.713, 6.33, 3.008], [3.922, 10.698, 6.135], [1.27, 0.061, 12.492], [9.378, 13.59, 1.666], [5.771, 5.42, 12.605], [4.983, 1.031, 3.829], [10.138, 10.101, 4.646], [5.215, 3.438, 9.034], [1.12, 9.373, 0.971], [1.538, 0.925, 1.112], [5.14, 8.561, 1.778], [1.182, 4.364, 12.202], [12.104, 9.377, 8.032], [12.677, 4.864, 2.15], [9.928, 11.213, 11.933], [11.121, 8.299, 0.762]], "Si": [[7.812, 2.92, 13.617], [10.64, 1.95, 8.408], [4.32, 12.24, 1.564], [2.068, 3.114, 7.512], [13.108, 4.4, 7.107], [4.065, 14.055, 7.235], [3.509, 8.458, 9.148], [13.142, 2.45, 5.806], [2.816, 8.264, 11.811]], "Te": [[8.324, 1.765, 7.365], [1.879, 9.905, 7.943], [12.712, 10.341, 1.857], [6.641, 5.953, 9.122], [13.043, 12.695, 13.105], [13.476, 6.745, 6.301], [7.58, 2.208, 3.31], [9.02, 10.977, 0.815], [7.727, 0.371, 13.664], [7.852, 9.758, 10.908], [2.597, 1.108, 8.938], [10.812, 6.73, 3.357], [1.049, 10.019, 12.284], [4.671, 5.525, 3.054], [12.639, 0.656, 7.477], [9.101, 12.558, 5.531], [9.596, 7.074, 11.329], [0.3, 6.578, 3.698], [2.701, 9.22, 3.944], [11.404, 2.084, 4.01], [3.308, 6.932, 13.867], [1.464, 2.497, 5.109], [1.81, 12.02, 2.036], [8.287, 3.837, 5.393], [11.236, 11.841, 9.174], [10.284, 0.931, 10.686], [10.08, 3.857, 0.272], [12.91, 10.395, 5.525], [12.167, 0.552, 0.721], [4.373, 0.486, 0.535], [9.594, 8.55, 7.01], [7.496, 7.478, 0.405], [10.964, 4.502, 8.403], [7.667, 3.531, 11.181], [2.479, 13.069, 5.534], [7.032, 8.862, 4.109], [11.058, 4.658, 11.874], [5.943, 12.466, 3.509], [13.688, 2.125, 11.672], [5.309, 7.788, 7.485], [7.818, 13.808, 9.739], [11.701, 8.873, 11.829], [13.44, 6.745, 0.162], [1.597, 3.8, 0.822], [12.363, 13.596, 3.452], [3.881, 3.358, 11.651], [5.228, 12.311, 8.596]]}}, "run_times": ["a learned potential's quench at 0.5 K/ps in LAMMPS, 4 melts to a run, 4 runs (400 to 401 atoms): 6,726 to 6,782 s each on 4 vCPUs (AMD EPYC).", "a learned potential's quench of 6 small cells in LAMMPS (81 atoms): 266 s on 4 vCPUs (AMD EPYC).", "r²SCAN-D3 relaxation, 6 runs (81 to 82 atoms): 93 to 525 s each on 16 vCPUs (AMD EPYC, Intel Xeon).", "r²SCAN-D3 single point, 6 runs (81 to 82 atoms): 10 to 23 s each on 16 vCPUs (AMD EPYC, Intel Xeon).", "HSE06 single point, 6 runs (81 to 82 atoms): 46 to 59 s each on 16 vCPUs (AMD EPYC, Intel Xeon)."]}